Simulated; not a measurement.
{"material": "amorphous Si₈₉Ti₁₁ oxide", "nominal_atomic_percent": {"O": 66.67, "Si": 29.67, "Ti": 3.67}, "how_its_cells_were_made": "The learned potential PET-MAD-S 1.6 cooled 6 melts of about 100 atoms (starting temperature 4400 to 4500 K) at 96 to 99 K/ps, with its pressure corrected to DFT's, to 45% of their starting temperature, and then to 300 K in a few ps. VASP, in r²SCAN+rVV10 without spin, then relaxed each glass's atoms and volume at 0 K. Springs kept the hot anions from pairing. So fast a quench leaves more disorder than a real glass has, and the composition may really crystallise or unmix.", "cell": "Number 6 of 6. One cell's values scatter about the glass's.", "atoms_in_the_cell": {"O": 66, "Si": 29, "Ti": 4}, "structure": {"method": "A learned potential's quench, last relaxed in r²SCAN+rVV10 by our DFT code.", "cubic_cell_side_angstrom": 11.156, "positions_angstrom": {"O": [[9.48, 9.74, 9.11], [4.19, 10.61, 4.02], [3.86, 10.61, 6.63], [10.59, 4.34, 6.67], [8.58, 0.79, 9.74], [8.71, 2.01, 2.94], [0.61, 8.54, 9.23], [11.11, 4.7, 1.16], [10.52, 9.13, 6.88], [1.73, 4.27, 5.12], [8.07, 5.56, 5.92], [5.89, 0.35, 2.14], [7.3, 4.23, 3.85], [6.87, 7.25, 9.31], [2.71, 10.1, 8.92], [4.89, 8.72, 8.15], [6.4, 9.37, 3.6], [7.9, 5.23, 0.19], [5.56, 5.05, 1.32], [2.58, 8.33, 6.98], [7.47, 6.92, 3.62], [8.03, 11.15, 7.25], [6.26, 3.88, 10.01], [8.66, 8.88, 4.9], [2.69, 6.7, 4.89], [1.76, 10.84, 5.06], [8.37, 4.94, 8.63], [2.93, 2.39, 9.64], [1.3, 10.45, 2.46], [5.11, 8.46, 10.74], [4.37, 9.32, 1.85], [7.35, 2.59, 7.94], [9.66, 7.12, 8.42], [8.74, 2.6, 5.42], [0.04, 9.03, 4.33], [6.0, 4.76, 7.59], [3.32, 4.96, 2.95], [10.2, 0.19, 1.31], [4.54, 3.83, 5.61], [5.7, 6.02, 5.19], [0.8, 10.61, 10.86], [0.86, 5.87, 3.26], [10.15, 2.42, 11.14], [2.51, 8.76, 0.0], [8.52, 8.84, 2.21], [9.85, 4.37, 3.62], [6.09, 1.66, 5.5], [10.61, 0.43, 3.88], [4.36, 1.94, 0.73], [1.77, 2.33, 0.78], [0.38, 1.44, 9.06], [3.91, 6.03, 7.1], [11.15, 2.49, 2.22], [3.7, 6.85, 1.2], [6.76, 2.79, 1.2], [10.26, 6.9, 5.7], [6.87, 9.91, 9.35], [9.78, 6.6, 2.26], [1.62, 3.31, 7.6], [3.32, 4.35, 0.33], [10.95, 8.73, 1.22], [9.09, 7.62, 11.04], [3.46, 1.63, 5.18], [1.36, 5.96, 7.1], [5.03, 2.56, 3.25], [0.78, 3.78, 10.18]], "Si": [[7.15, 5.69, 4.59], [1.4, 2.75, 9.1], [7.76, 8.51, 3.6], [5.03, 5.15, 6.39], [4.81, 2.45, 4.85], [3.53, 9.44, 7.67], [6.64, 4.22, 0.42], [7.0, 4.02, 8.57], [10.15, 8.48, 5.43], [3.94, 8.34, 0.67], [0.35, 3.21, 0.64], [5.94, 8.59, 9.38], [5.23, 10.21, 2.87], [5.54, 1.91, 1.84], [0.29, 10.24, 1.23], [3.96, 5.29, 1.48], [1.05, 4.42, 6.6], [10.38, 8.59, 8.4], [10.15, 1.33, 2.59], [1.68, 9.48, 9.99], [2.18, 5.41, 4.02], [9.57, 7.91, 1.39], [8.18, 10.69, 8.8], [8.66, 3.31, 3.95], [0.65, 10.49, 3.98], [10.68, 5.3, 2.58], [3.14, 2.75, 0.06], [2.62, 6.8, 6.51], [3.32, 0.04, 5.22]], "Ti": [[8.32, 6.39, 9.96], [7.61, 1.62, 6.46], [9.51, 5.76, 6.94], [10.3, 0.91, 10.31]]}}, "density": {"method": "The volume that VASP's r²SCAN+rVV10 gave after the learned potential's quench.", "known_error": "It was 4% from the measured density (root mean square) in 45 oxide glasses and dense films.", "g_per_cm3": 2.47}, "thermal_conductivity": {"method": "Calculated by the harmonic theory of Allen and Feldman, in r²SCAN+rVV10 without spin, by our plane-wave PAW DFT code. That relaxed the cell's atoms again at its volume, to 0.003 eV/Å, and found its force constants by perturbation theory, at 500 eV and Γ. They were interpolated to 4×4×4 wavevectors, with the long-ranged forces of the Born charges. A mode's diffusivity sums its couplings to the others by the heat flux, and we gave that sum's delta function a Gaussian's standard deviation of 1.5 meV, which is four spacings of the lower half of the modes. The modes have Bose–Einstein statistics, and the structure is frozen at every temperature. Anharmonicity, the long free paths of sound waves, any electrons' heat and a film's interfaces are left out.", "known_error": "It usually reads low, and it failed its check on films. For about 55 bulk oxide glasses at room temperature, it gave a median 0.8 of the measured value, and 0.65 to 1.1 for eight in ten. About a quarter of those were measured as diffusivities, which we multiplied by our own heat capacities. For 19 oxide and nitride films the median was 0.8 too, but that range was 0.5 to 1.6, and it predicted the changes between one laboratory's films no better than assuming none. In–Zn and In–Ga–Zn oxides read 0.45 to 0.75, and no oxide of Hf or Zr could be checked. Other temperatures are nearly unchecked, and the cold values can be much lower still, as Si₃N₄'s was at 100 K.", "at_300_k_w_per_m_k": 0.933, "along_x_y_and_z_at_300_k_w_per_m_k": [0.875, 0.876, 1.05], "by_temperature_w_per_m_k": {"100 K": 0.474, "150 K": 0.652, "200 K": 0.775, "250 K": 0.865, "300 K": 0.933, "400 K": 1.03, "500 K": 1.09, "600 K": 1.13}}, "dielectric_response": {"method": "Perturbation theory in r²SCAN+rVV10 by our DFT code, on a shifted 2×2×2 mesh, with the ions' part from the harmonic modes at Γ. One soft mode can dominate that part in a cell.", "known_error": "These weren't themselves checked against measurements. In 356 oxide cells both constants were a median 2% above those of a method in VASP, whose static constant erred by about 25% against measured oxides. That one was 1.6 to 1.8 times too high for five of nine films with much La or Zr, and only 0.4 to 0.6 of the four highest measured constants, those of Nb₂O₅, SrTa₂O₆, LaLuO₃ and a bismuth borate.", "electronic_dielectric_constant": 2.43, "static_dielectric_constant": 4.77, "mean_born_charges_e": {"O": -1.7, "Si": 3.35, "Ti": 3.69}}, "run_times": ["r²SCAN+rVV10 relaxation, perturbation theory with a field and Allen–Feldman sums in our DFT code (99 atoms): 431 s on 16 vCPUs (AMD EPYC)."]}